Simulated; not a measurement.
{"formula": "Cs2BaCdBi2", "space_group": "Pmc2_1", "property": "orbital make-up of the electronic states", "method": {"name": "r²SCAN+rVV10, with Löwdin's projections of the states", "program": "our DFT code", "known_error": "In our tests on 61 crystals, our DFT code and VASP agreed within 0.05 eV on a centre and 1 point on a share nine times in ten, but another choice of orbitals often changes a share by 10 to 60% of itself, and typically moves a centre by 0.1 eV, or by 0.3 for an early metal's d and 0.7 for a metal's p."}, "notes": ["Our DFT code projects the states on free atoms' orbitals, made orthogonal by Löwdin's method, and our own script averages over energy, so counts and shares are approximate.", "A shell's centre is the mean energy of the middle 80% of its filled states, over all its element's atoms, and its marks are the means around their 10% and 90% points. Its count includes its share of the bonds, so a formally empty shell has one too.", "In our tests against measurement (in arXiv:1505.05245 and arXiv:2007.11150), r²SCAN put the d states of Zn and Cd 1.6 to 3.2 eV too high.", "Energies are from the valence-band top, and states are counted down to −17 eV. A shell may have gaps between its marks, so its centre is a mean and needn't be a level. Weight in a distant band can pull a mark far out, and the centre too.", "The shares of the highest filled and the lowest empty state are means over any states that are degenerate with them. Those within 0.3 eV can differ, since a flatter band nearby can outweigh that state.", "The empty d shell of Ba is projected on for the shares, and not for the counts.", "The empty d shell of Cs isn't projected on, so the other atoms' shares take in part of that weight.", "The d shell of Ba is wide enough to take in part of the neighbours' states, so its weight in the filled states can be too high.", "These states are calculated without spin–orbit coupling, which would split Ba 5p, Bi 6p and Cs 5p, and could mix or swap the make-up of the band edges.", "The remaining notes are on the crystal's structure and ground state.", "Without spin–orbit coupling, the gap in r²SCAN+rVV10 of a compound of Pb, Bi or Po can be far wider than the real one, as it is in PbTe and Bi₂Te₃.", "With spin–orbit coupling a gap in r²SCAN+rVV10 is usually too narrow, so it needn't be nearer the real one than the gap without."], "caution": "Some of these results are doubtful; see the notes after them.", "structure": {"cell": {"a": 5.285, "b": 10.712, "c": 8.649}, "sites": [["Cs", "2a", 0, 0.159, 0], ["Cs", "2b", 0.5, 0.0743, 0.3127], ["Ba", "2a", 0, 0.4612, 0.3237], ["Cd", "2b", 0.5, 0.3332, 0.6729], ["Bi", "2a", 0, 0.2033, 0.5813], ["Bi", "2b", 0.5, 0.3965, 0.0387]], "relaxed_in": "r²SCAN+rVV10", "starting_structure": "a calculated one from the Open Quantum Materials Database"}, "values": {"filled_shells": {"Cs 5p": {"electrons_per_atom": 6.0, "centre_eV": -10.04, "lower_mark_eV": -10.8, "upper_mark_eV": -9.4}, "Ba 5p": {"electrons_per_atom": 6.0, "centre_eV": -13.55, "lower_mark_eV": -13.7, "upper_mark_eV": -13.3}, "Cd 4d": {"electrons_per_atom": 10.0, "centre_eV": -8.59, "lower_mark_eV": -8.9, "upper_mark_eV": -8.4}, "Bi 6s": {"electrons_per_atom": 1.8, "centre_eV": -9.87, "lower_mark_eV": -10.8, "upper_mark_eV": -8.3}, "Bi 6p": {"electrons_per_atom": 4.7, "centre_eV": -1.11, "lower_mark_eV": -3.0, "upper_mark_eV": -0.4}}, "shares_within_0.3_eV_of_the_valence_band_top_percent": {"Bi 6p": 84, "Ba 5d": 7, "Cd 4d": 1, "the rest": 8}, "shares_within_0.3_eV_of_the_conduction_band_bottom_percent": {"Bi 6p": 31, "Ba 5d": 10, "Bi 6s": 9, "the rest": 50}, "shares_of_the_highest_filled_state_percent": {"Bi 6p": 87, "Ba 5d": 6, "Cd 4d": 1, "the rest": 6}, "shares_of_the_lowest_empty_state_percent": {"Bi 6p": 24, "Bi 6s": 13, "Ba 5d": 6, "the rest": 57}}, "ground_state": {"method": "r²SCAN+rVV10", "program": "our DFT code", "energy_above_hull_meV_per_atom": 0, "magnetic_order": "none"}, "notes_on_the_results": {"notes": ["The highest energy at which Cs 5p holds most of the states is −9.27 eV, and the next band begins 0.55 eV above that. The highest energy at which Ba 5p holds most of the states is −13.37 eV, and the next band begins 2.35 eV above that.", "The rest of the states lies in shells that aren't named, such as most elements' outer s, or in no orbital, as between the atoms. At the conduction-band bottom it is so large that the named shells are a poor description. Most metals' empty p shells aren't projected on, so their neighbours' counts and shares take in part of that weight."]}, "run_times": {"this_property": ["Our DFT code, r²SCAN+rVV10 single point with density of states, 2 runs (12 atoms, 72 k-points, 462-point k-mesh for the density of states): 76 to 81 s each on 16 vCPUs (Intel Xeon).", "Of these, the runs added for the analysis of the shells (methods run: r²SCAN+rVV10) used 22 vCPU-minutes.", "Of these, the runs added for the analysis of the band edges (methods run: r²SCAN+rVV10) used 20 vCPU-minutes.", "A calculation may also rest on runs that weren't added for it."]}}